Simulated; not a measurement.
{"formula": "YInSn2", "space_group": "P4/mmm", "property": "electric field gradients and quadrupole couplings", "method": {"name": "r²SCAN", "program": "dft", "known_error": "In our tests on 74 crystals, 83 quadrupole couplings of various elements lay typically 10% from the measured ones, and within 25% four times in five, though small ones can be far off."}, "notes": ["The gradients are for atoms at rest. Vzz is the tensor's principal value of largest size. A coupling is the size of eQVzz/h, for the isotope's tabulated quadrupole moment Q (Stone, IAEA, INDC(NDS)-0833, 2021).", "Spin–orbit coupling is left out, which can move the gradients at and beside In and Sn. In our tests it moved some heavy elements' by next to nothing, and Bi's in Bi₂Se₃ by over half.", "The remaining notes are on the crystal's structure and ground state.", "r²SCAN puts grey tin, the reference for Sn, about 0.1 eV per atom too far below white tin, the metal (against the real difference in Mehl et al., arXiv:2010.07168). So a metal's formation energy can be about 0.1 eV too high for each Sn atom, as our fit to measured intermetallics also finds, with a wide scatter. That changes its energy above the hull only where elemental Sn is a competing phase."], "caution": "Some of these results are doubtful; see the notes after them.", "values": {"sites": {"Y": {"Vzz_1e21_V_per_m2": -0.4, "asymmetry": 0.0}, "In": {"Vzz_1e21_V_per_m2": 8.5, "asymmetry": 0.0, "Vzz_axis": "along c", "isotope": "115In", "quadrupole_coupling_size_MHz": 159, "highest_NQR_line_MHz": 26.5}, "Sn": {"Vzz_1e21_V_per_m2": 17.5, "asymmetry": 0.32}}}, "structure": {"cell": {"a": 4.733, "c": 4.548}, "sites": [["Y", "1a", 0, 0, 0], ["In", "1c", 0.5, 0.5, 0], ["Sn", "2e", 0, 0.5, 0.5]], "relaxed_in": "r²SCAN", "starting_structure": "a calculated one from the Alexandria database"}, "ground_state": {"method": "r²SCAN", "program": "dft", "energy_above_hull_meV_per_atom": 36, "magnetic_order": "none"}, "notes_on_the_results": {"notes": ["By Löwdin's projections, In's p orbital along the axis of Vzz holds 0.57 electrons, and the two across it 0.71 each on average. These counts move charge from anions to cations, so they compare only between sites with like neighbours, and to about 0.03 electron. In our tests an imbalance of under 0.2 electron followed the gradient poorly.", "At Y and Sn, a coarser mesh of k-points may change the gradient by up to a quarter, or by 0.04 × 10²¹ V/m² where it is small."]}, "run_times": {"this_property": ["r²SCAN single point with electric field gradients (4 atoms, 9,826 k-points): 13 s on 16 vCPUs (AMD EPYC).", "r²SCAN single point with electric field gradients (4 atoms, 3,744 k-points): 21 s on 4 vCPUs (AMD EPYC).", "r²SCAN single point (4 atoms, 2,016 k-points): 22 s on 4 vCPUs (AMD EPYC).", "Together these used 6.3 vCPU-minutes."]}}